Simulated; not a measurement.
{"formula": "AuInGa2", "space_group": "P2_1/m", "property": "Bader charges", "method": {"name": "r²SCAN, with Bader's analysis of the density", "program": "our DFT code", "known_error": "In our tests on over 100 crystals, our DFT code's and VASP's mean charges of an element differed by 0.01 e in the median, and by about 0.3 e at most, in perchlorates, where our DFT code's match a calculation with all the electrons."}, "notes": ["A Bader charge is not an oxidation state: in a salt it's usually smaller, and in an alloy it also counts how the atoms share the space.", "Our own script averages the atoms' charges, and gives any maximum of the density on a bond between two like atoms of a non-metal or metalloid to those atoms.", "Electrons between the atoms, as in an electride, count as an atom's unless the density has a maximum there.", "The values leave out spin–orbit coupling."], "structure": {"cell": {"a": 4.099, "b": 8.191, "c": 4.859, "beta": 102.7}, "sites": [["Au", "2e", 0.2757, 0.25, 0.4746], ["In", "2e", 0.9153, 0.25, 0.9024], ["Ga", "4f", 0.3494, 0.5371, 0.731]], "relaxed_in": "r²SCAN", "starting_structure": "a calculated one from the Alexandria database"}, "values": {"mean_charges_e": {"Au": -1.02, "In": 0.53, "Ga": 0.24}, "mean_basin_volumes_Å3": {"Au": 23.9, "In": 20.5, "Ga": 17.6}}, "ground_state": {"method": "r²SCAN", "program": "our DFT code", "energy_above_hull_meV_per_atom": 109, "magnetic_order": "none"}, "run_times": {"this_property": ["Our DFT code, r²SCAN single point with Bader charges (8 atoms, 560 k-points): 16 s on 16 vCPUs (AMD EPYC)."]}}